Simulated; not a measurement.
{"formula": "In2TiO5", "space_group": "Pnma", "property": "point defect", "of": {"defect": "interstitial Ti"}, "method": {"name": "HSE06 supercell at one k-point, with the atoms held where r²SCAN left them after a search in PBEsol, and corrected for its size", "program": "VASP 6.6.1, with our DFT code for the band gap and the permittivities, and pydefect 0.10.1 for the correction", "known_error": "This sort of defect wasn't checked systematically, but donors' levels deeper than 0.1 eV were 0.3 eV from measured ones on average, and anion vacancies' 0.5 eV."}, "notes": ["Charges from +4 to +2 were calculated, in a supercell of 128 atoms whose images lie 10.1 Å apart. There, at one mean-value k-point, away from Γ, VASP relaxed eight defect structures with PBEsol, and then, with r²SCAN, the best at each charge that the defect held. A relaxation stops, often at its first step in the second functional, once it is predicted to gain under 4 meV more in the first or 8 meV in the second, and that gain is counted. One that runs out of steps may have up to 50 meV left. The size correction (after Kumagai and Oba) uses a static permittivity of 18 to 28 by axis.", "Each charge's spin was chosen in PBEsol, at a k-point that splits degenerate levels, so a higher one may be the true one. Only its likeliest places were calculated, so a lower one may have been missed. Only the nearest neighbours are listed, so longer bonds may be left out.", "A shallow level's depth isn't the hybrid's own, since the model takes its mass and permittivity from the study in r²SCAN. In such a compound of Ti, HSE06's gap may be too wide as well as too narrow, and the levels' depths err with it.", "The remaining notes are on the crystal's structure and ground state.", "The gap in r²SCAN is typically 20 to 30% too narrow, by our tests."], "caution": "Some of these results are doubtful; see the notes after them.", "structure": {"cell": {"a": 7.277, "b": 3.5, "c": 14.955}, "sites": [["In", "4c", 0.0999, 0.25, 0.0835], ["In", "4c", 0.1725, 0.25, 0.7395], ["Ti", "4c", 0.1088, 0.25, 0.4222], ["O", "4c", 0.2411, 0.25, 0.3195], ["O", "4c", 0.3464, 0.25, 0.4957], ["O", "4c", 0.3714, 0.25, 0.1487], ["O", "4c", 0.4264, 0.25, 0.9545], ["O", "4c", 0.4391, 0.25, 0.6756]], "relaxed_in": "r²SCAN", "starting_structure": "a calculated one from the Materials Project"}, "values": {"host_band_gap_eV": 3.69, "stable_charges": [4, 3, 2, 1, 0], "further_charges_may_be_stable": true, "transition_levels": [{"charges": "+4/+3", "above_valence_band_eV": 3.17, "below_conduction_band_eV": 0.52}, {"charges": "+3/+2", "above_valence_band_eV": null, "below_conduction_band_eV": null}, {"charges": "+2/+1", "above_valence_band_eV": null, "below_conduction_band_eV": null}, {"charges": "+1/0", "above_valence_band_eV": 3.69, "below_conduction_band_eV": 0.0, "kind": "shallow donor"}]}, "ground_state": {"method": "r²SCAN", "program": "our DFT code", "energy_above_hull_meV_per_atom": 0, "magnetic_order": "none"}, "notes_on_the_results": {"notes": ["VASP then ran HSE06 on three of the defect's structures and on the perfect cell, with the atoms held. Those are the states that were stable in r²SCAN or might become so, and the hybrid hasn't tested any other charge. The valence-band top is the perfect cell's highest level, moved by r²SCAN's step from its k-point to the true top, and the gap of 3.7 eV is HSE06's by our DFT code.", "A carrier that is widely spread in r²SCAN isn't shown to be localised in the hybrid. In so small a cell its exchange with itself and the size correction then make its level too deep, so that isn't settled.", "As the Fermi level rises through the gap, the defect's charge goes from +4 to +3, then +2, then +1, then 0. (+4/+3) lies 3.17 eV above the valence-band top and 0.52 eV below the conduction-band bottom. (+3/+2) isn't settled, and came out 3.58 eV above the valence-band top and 0.12 eV below the conduction-band bottom. (+2/+1) is shallow: no supercell had that charge, and a hydrogen-like model with a calculated band mass of 0.32 free-electron masses binds it by roughly 0.034 eV. (+1/0) is shallow: no supercell had that charge, and a hydrogen-like model with a calculated band mass of 0.32 free-electron masses binds it by under 0.01 eV. No negative state was found to be stable in the gap.", "Counting from the valence-band top, the study from r²SCAN's energies, in the same gap, has (+4/+3) at 2.93 eV; (+3/+2) not settled; (+2/+1) not settled; (+1/0) not settled. That study's energy at a charge of +3 isn't plain r²SCAN's, whose self-interaction tends to spread a carrier. The trapped electron's energy is taken from its orbital, as calculated in the same structure without that carrier. Not all of that study's levels are settled.", "At a charge of +4, it has 7 O at 1.92 to 2.19 Å. At a charge of +3, with one unpaired electron and 82% of the atoms' spin on one Ti, it has 7 O at 2.00 to 2.26 Å. At a charge of +2, it has 5 O at 1.92 to 2.11 Å.", "With self-interaction taken out, the study in r²SCAN traps an electron 0.77 eV from the conduction-band bottom, at a charge of +3. Methods can differ by half an eV or more on such a carrier, even on one structure.", "Where Ti has a partly filled d or f shell, its levels are less sure, since its structures and spins are r²SCAN's, and a hybrid too can misplace such a shell. No run was made at a charge of +1 and 0, so a deeper state there isn't ruled out. No run was made at a negative charge, since the search stops where PBEsol shows no level of the defect's own for more electrons, so such a state isn't ruled out."]}, "run_times": {"this_property": ["Our DFT code, r²SCAN single point (32 atoms, 30 k-points): 18 s on 4 vCPUs (AMD EPYC).", "Our DFT code, HSE06 single point with band energies (32 atoms, 30 k-points, bands at 3 k-points): 3.9 min on 16 vCPUs (AMD EPYC).", "Our DFT code, r²SCAN single point with band energies (32 atoms, 64 k-points, bands at 4 k-points): 13 s on 16 vCPUs (AMD EPYC).", "Our DFT code, r²SCAN DFPT Γ-point phonons, permittivity and Born charges with their ground state (32 atoms, 42 k-points, further k-points of its own for the field's response): 1.8 min on 16 vCPUs (AMD EPYC).", "pydefect, finite-size charge corrections, 20 runs: 2 to 6 s each on 4 vCPUs, summing to 55 s.", "Its runs, timed or not, include those on the perfect crystal, and the semilocal search for the defect's structures."]}}